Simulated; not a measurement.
{"material": "amorphous In₄₅Sn₂₉Ga₂₆ oxide", "family": "amorphous oxide semiconductors", "design": {"base": "In", "second": "Sn", "second_percent": 29, "third": "Ga", "third_percent": 26, "fourth": null, "fourth_percent": 0}, "nominal_atomic_percent": {"Ga": 9.83, "In": 17.01, "O": 62.19, "Sn": 10.96}, "method": "One cell of this glass, which learned potentials quenched from the melt and DFT then relaxed. One cell's values scatter about the glass's. Springs kept the hot anions from pairing. So fast a quench leaves more disorder than a real glass has, and the composition may really crystallise or unmix. VASP then calculated the cells in r²SCAN+rVV10 at one k-point, without spin. A cell counts as relaxed if no force is over 0.15 eV/Å. A learned potential proposes how the ions follow a strain or a field, and directions in which it slides are pinned. That can leave one cell's modulus a fifth too high. The moduli are Voigt's averages, an upper bound. Neighbours are counted within 1.32 times the cation's usual distance to its three nearest anions, and their means are over the cations. The mean bond length averages each kind of bond's median. The formation energy is from the elements' crystals and molecules, whose runs had their own cutoff and k-meshes, with no correction. The electrons' responses are plain r²SCAN's. ε∞ is from our DFT code, by perturbation theory on a 3×3×3 mesh, with the cells as VASP had relaxed them. The ions' part of κ is VASP's, with Born charges from a finite field at one k-point. The spectrum is VASP's, of independent electrons on a 3×3×3 mesh, with the empty bands raised by HSE06's shift. Tauc's line is fitted where α is 30,000 to 200,000 per cm, and no gap is given where it ends well below the cells' lowest transitions. The index is at 633 nm, from our DFT code's ε∞, with that spectrum's dispersion.", "check_against_measurements": {"summary": "Against measurements on dense films and bulk glasses of oxides and oxynitrides, this method's mean error, and its root-mean-square error in a change, were: density 1% low and 5% (45 cases); Young's modulus 18% low and 21% (29 cases); index 1% high and 3% (34 cases); dielectric constant κ 3% low and 37% (76 cases); Tauc gap 13% low and 23% (31 cases, and 1 with no value). Over amorphous materials of all sorts, they were 1% high and 2% for 50 bond lengths, and 1% high and 13% for 53 coordination numbers. No formation energy or thermal conductivity was compared. Those cases had ε∞ from VASP's finite field at one k-point, so the index and κ with our DFT code's ε∞ haven't been compared with measurements.", "properties": {"density": {"bar": "met", "least_change_taken_as_resolved": "12%"}, "Young's modulus": {"bar": "missed, with an error in a change of 21% (23% among films), against a bar of 11% and 64% for predicting no change", "least_change_taken_as_resolved": "26%"}, "refractive index": {"bar": "missed, with an error in a change of 4.1% among films, against a bar of 3.5% and 19% for predicting no change", "least_change_taken_as_resolved": "7%"}, "dielectric constant κ": {"bar": "missed, with an error in a change of 37% (45% among films), against a bar of 15% and 90% for predicting no change", "least_change_taken_as_resolved": "57%"}, "mean bond length": {"bar": "missed, with an error in a change of 2.7% among films, against a bar of 2% and 22% for predicting no change", "least_change_taken_as_resolved": "4%"}, "mean coordination number": {"bar": "missed, with an error in a change of 13% (15% among films), against a bar of 10% and 69% for predicting no change", "least_change_taken_as_resolved": "17%"}}}, "atoms_in_the_cell": {"Ga": 9, "In": 17, "O": 61, "Sn": 11}, "density_g_per_cm3": 6.65, "youngs_modulus_gpa": 113.237, "mean_coordination": 5.649, "mean_bond_length_angstrom": 2.076, "formation_energy_ev_per_atom": -1.846, "static_dielectric_constant": 15.887, "refractive_index": 2.138, "bulk_modulus_gpa": 114.817, "shear_modulus_gpa": 42.391, "electronic_dielectric_constant": 4.332, "hse06_gap_between_levels_at_gamma_ev": 2.185, "failures": [], "structure_from_the_learned_potential": {"cubic_cell_side_angstrom": 10.701, "positions_angstrom": {"Ga": [[3.614, 6.049, 1.12], [7.592, 9.563, 7.473], [9.752, 2.114, 8.398], [4.317, 3.299, 3.502], [1.844, 7.535, 9.56], [3.397, 3.129, 0.715], [5.294, 1.623, 5.796], [9.52, 10.266, 2.431], [1.599, 1.496, 3.07]], "In": [[9.461, 2.587, 2.653], [1.115, 8.279, 2.182], [2.817, 9.658, 4.538], [3.062, 1.68, 8.95], [0.439, 10.01, 7.418], [7.166, 4.5, 3.782], [1.231, 4.356, 9.402], [7.374, 4.264, 8.273], [1.836, 2.2, 6.047], [8.615, 1.35, 5.677], [4.248, 4.411, 6.927], [8.784, 9.574, 10.277], [0.96, 0.418, 0.111], [3.868, 9.626, 7.532], [6.44, 4.24, 0.521], [4.142, 9.887, 1.063], [9.729, 4.353, 5.936]], "O": [[10.137, 9.016, 3.645], [3.28, 5.982, 5.973], [5.658, 8.669, 0.157], [5.53, 10.193, 2.97], [1.519, 0.612, 4.654], [2.849, 10.467, 10.199], [0.101, 1.058, 2.026], [8.621, 3.211, 4.581], [4.621, 7.179, 2.362], [7.869, 5.408, 10.113], [2.425, 7.512, 0.635], [7.483, 0.011, 9.007], [9.275, 10.399, 6.736], [10.108, 3.584, 9.334], [1.825, 2.354, 10.538], [4.553, 2.802, 9.963], [2.519, 3.477, 7.819], [2.646, 4.797, 0.153], [5.214, 4.904, 4.355], [2.758, 5.309, 2.867], [10.558, 9.475, 0.91], [8.427, 8.26, 8.649], [7.249, 8.197, 3.407], [0.693, 3.065, 3.712], [5.49, 0.844, 0.756], [8.353, 7.803, 0.794], [5.789, 2.161, 3.952], [2.096, 8.869, 6.484], [0.698, 5.326, 5.113], [2.089, 0.586, 7.467], [4.334, 10.663, 5.606], [10.294, 7.674, 6.288], [4.541, 8.221, 4.991], [7.228, 2.853, 9.862], [6.762, 0.315, 5.906], [5.808, 8.761, 7.841], [10.565, 6.631, 2.378], [8.136, 10.699, 1.256], [8.269, 2.544, 7.395], [10.591, 2.471, 6.582], [5.757, 3.036, 6.924], [4.756, 4.046, 1.767], [8.505, 0.757, 3.597], [2.08, 7.617, 4.099], [10.287, 0.518, 9.216], [7.376, 5.652, 2.01], [2.506, 9.929, 2.429], [7.463, 2.925, 2.032], [4.775, 0.711, 8.196], [1.224, 6.228, 8.01], [3.614, 2.88, 5.248], [3.127, 2.223, 2.394], [10.145, 4.286, 1.675], [8.903, 5.471, 7.438], [3.493, 7.836, 8.757], [10.652, 6.287, 10.129], [0.457, 8.582, 8.939], [8.64, 5.804, 4.607], [5.681, 5.598, 8.052], [7.538, 8.504, 5.878], [5.275, 6.113, 0.107]], "Sn": [[8.933, 7.749, 4.655], [3.954, 6.504, 4.144], [6.071, 1.312, 9.573], [6.705, 1.039, 2.387], [9.897, 6.958, 8.316], [6.526, 7.51, 1.614], [1.515, 6.945, 6.073], [6.1, 9.407, 4.742], [9.227, 5.938, 0.821], [5.41, 7.292, 9.146], [0.794, 4.993, 3.104]]}}, "structure_relaxed_by_dft": {"cubic_cell_side_angstrom": 10.667, "positions_angstrom": {"Ga": [[3.618, 6.038, 1.128], [7.543, 9.533, 7.439], [9.693, 2.097, 8.392], [4.303, 3.29, 3.503], [1.804, 7.493, 9.57], [3.389, 3.129, 0.719], [5.27, 1.616, 5.821], [9.473, 10.216, 2.416], [1.62, 1.402, 3.037]], "In": [[9.446, 2.566, 2.646], [1.102, 8.263, 2.198], [2.809, 9.626, 4.539], [3.057, 1.703, 8.9], [0.43, 9.979, 7.376], [7.141, 4.468, 3.766], [1.218, 4.341, 9.368], [7.346, 4.243, 8.231], [1.803, 2.208, 5.998], [8.596, 1.342, 5.658], [4.234, 4.416, 6.92], [8.761, 9.545, 10.228], [0.972, 0.391, 0.094], [3.816, 9.614, 7.564], [6.432, 4.242, 0.515], [4.126, 9.859, 1.059], [9.713, 4.356, 5.905]], "O": [[10.12, 8.981, 3.64], [3.272, 5.97, 5.962], [5.648, 8.644, 0.159], [5.477, 10.165, 2.949], [1.482, 0.58, 4.663], [2.873, 10.42, 10.11], [0.091, 1.039, 2.002], [8.609, 3.196, 4.561], [4.639, 7.163, 2.369], [7.865, 5.42, 10.065], [2.437, 7.527, 0.675], [7.451, 0.007, 8.979], [9.234, 10.326, 6.681], [10.057, 3.585, 9.301], [1.821, 2.331, 10.505], [4.546, 2.839, 9.913], [2.496, 3.483, 7.779], [2.599, 4.795, 0.185], [5.208, 4.889, 4.365], [2.78, 5.277, 2.879], [10.531, 9.426, 0.894], [8.363, 8.211, 8.624], [7.259, 8.245, 3.377], [0.731, 3.021, 3.706], [5.46, 0.863, 0.736], [8.361, 7.792, 0.804], [5.786, 2.152, 3.952], [2.087, 8.836, 6.478], [0.714, 5.302, 5.082], [2.073, 0.597, 7.438], [4.317, 10.623, 5.597], [10.252, 7.638, 6.266], [4.542, 8.19, 4.979], [7.235, 2.853, 9.844], [6.749, 0.302, 5.907], [5.75, 8.76, 7.829], [10.546, 6.59, 2.381], [8.088, 10.661, 1.238], [8.193, 2.472, 7.397], [10.53, 2.454, 6.566], [5.766, 3.072, 6.895], [4.754, 4.047, 1.768], [8.46, 0.734, 3.591], [2.087, 7.6, 4.079], [10.244, 0.498, 9.19], [7.363, 5.646, 2.01], [2.465, 9.981, 2.414], [7.447, 2.923, 2.022], [4.777, 0.774, 8.103], [1.193, 6.18, 7.968], [3.609, 2.859, 5.251], [3.132, 2.207, 2.386], [10.141, 4.244, 1.643], [8.859, 5.447, 7.398], [3.46, 7.772, 8.747], [10.655, 6.279, 10.107], [0.436, 8.559, 8.909], [8.614, 5.785, 4.568], [5.671, 5.601, 8.013], [7.469, 8.42, 5.872], [5.254, 6.083, 0.093]], "Sn": [[8.895, 7.729, 4.647], [3.962, 6.485, 4.142], [6.061, 1.332, 9.521], [6.674, 1.041, 2.374], [9.846, 6.927, 8.29], [6.534, 7.508, 1.615], [1.508, 6.92, 6.057], [6.074, 9.395, 4.73], [9.218, 5.916, 0.828], [5.393, 7.275, 9.116], [0.819, 4.945, 3.078]]}}, "run_times": ["r²SCAN response to a field in our DFT code, 4 runs (98 to 103 atoms): 25 to 34 s each on one H100."]}